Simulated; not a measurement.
{"material": "PbTiO₃/KTa₀.₂₅Nb₀.₇₅O₃ on PrScO₃(001)", "family": "junctions of perovskite oxides", "design": {"substrate": "PrScO3", "face": "001", "first": "PbTiO3", "second": "KTa0.25Nb0.75O3"}, "junction": "PbTiO₃/KTa₀.₂₅Nb₀.₇₅O₃ on PrScO₃(001)", "structure": "perovskite", "substrate": "PrScO₃", "face": "(001)", "method": {"program": "dft", "version": "0.2.0 for most permittivities and relaxations of superlattices", "settings": "PAW at 520 eV. Each layer is relaxed in r²SCAN as a strained bulk crystal. Its band edges are those of a dielectric-dependent hybrid, which is PBE0 with its share of exact exchange set once to the inverse of the layer's electronic permittivity in r²SCAN. r²SCAN adds the shifts from a finer k-mesh and from spin–orbit coupling. The potentials at the atoms of an r²SCAN superlattice line up the two layers, whose middles are held while the interfaces relax, and the barriers are the mean of its two interfaces'."}, "check_against_measurements": {"summary": "The barrier for holes was compared with five measured junctions (Schafranek et al., 2011; Treske et al., 2015; Baniecki et al., 2017; Kim et al., 2019; Hoffmann et al., 2026), which are too few for a verdict. Two of the five are photoemission values that their authors think 0.3 and 0.4 eV too small, and two more junctions were left out since laboratories disagree. Its mean error was 0.58 eV in a value, more than the measured values' mean size of 0.34 eV, and 0.43 eV in a change between two junctions, which beats predicting no change (0.73 eV) only through one of the five. Two barriers calculated as 1.1 eV were measured as 0.16 and 0.30 eV, and one calculated as −0.54 eV as 0.15 eV. HSE06, which hadn't been chosen beforehand, did better on the same five, with 0.37 eV in a value and 0.16 eV in a change. The barrier for electrons did worse than predicting no change, with a mean error of 1.2 eV on six junctions, whose values were derived from valence offsets and gaps, or from tunnelling fits that their authors call underestimates (Kim et al., 2017 and 2019; Cho et al., 2021). Alloys and the gaps are unchecked.", "properties": {"barrier for holes": {"bar": "missed, with too few cases, an error in a change of 0.43 eV, against a bar of 0.35 and 0.73 for predicting no change, and an error in a value of 0.58 eV, against a bar of 0.17", "least_change_taken_as_resolved": "0.75 eV"}}, "failed": {"barrier for electrons": "an error in a change of 0.83 eV, against a bar of 0.13 and 0.27 for predicting no change"}}, "warnings": "An alloy is one small ordered cell, the interfaces are undoped, and the atoms don't vibrate. Whether a layer could be grown, or would relax its strain, separate or take another structure, is untested. Each bulk layer keeps a centre of inversion, so a ferroelectric is calculated unpolarised. The superlattice's free planes can polarise. In five junctions with a titanate, barring their moves in the plane changed the r²SCAN line-up by up to 0.05 eV. Relaxed in the DFT code's r²SCAN, eleven alloys' lattice constants lay from 0.1% below to 0.8% above the interpolated ones, so an alloy's strains can be out by that much. Two B cations in equal amounts are in rock-salt order, whose gap may be far from a random alloy's. The layers share an AO plane at one interface and a BO₂ plane at the other, and the barriers are the mean of the two. Those planes leave no charge even where the cations' valences differ, so any electron gas is left out.", "definitions": "The barrier for electrons is the second layer's conduction edge less the first's, and that for holes is the first's valence edge less the second's. Of the four methods, the last is the result, and the only one that the check against measurements speaks of. The substrate only sets the lattice in the plane. Strain is positive under tension, against a lattice that in an alloy is interpolated linearly between calculated ones.", "barriers_from_the_first_layer_into_the_second_eV": {"r²SCAN": {"electrons": -0.323, "holes": 0.559}, "HSE06": {"electrons": -0.563, "holes": 0.856}, "dielectric-dependent hybrid": {"electrons": -0.339, "holes": 0.975}, "that hybrid with spin–orbit coupling": {"electrons": -0.324, "holes": 0.965}}, "calculated_alignment": "staggered (type II)", "layers": [{"material": "PbTiO₃", "is_an_ordered_model_of_an_alloy": false, "strains_along_the_cell_vectors_in_the_plane_percent": [2.59, 2.59], "principal_strains_in_the_plane_percent": [2.59, 2.59], "strain_along_the_growth_percent": -2.06, "mean_bonds_A": {"Ti–O": 1.993}, "mean_B_O_B_angles_degrees": {"in the plane": 172.3, "across the plane": 170.1}, "electronic_permittivity_r2scan": 7.64, "share_of_exact_exchange": 0.131, "orbitals_of_the_edges_r2scan": {"valence": {"O 2p": 0.743, "Pb 6s": 0.255}, "conduction": {"O 2p": 0.006, "Ti 3d": 0.992}}, "gap_eV": {"r²SCAN": 1.693, "HSE06": 2.516, "dielectric-dependent hybrid": 2.33, "that hybrid with spin–orbit coupling": 2.304}, "structure_before_relaxing_A": {"symbols": ["O", "O", "O", "O", "O", "O", "O", "O", "O", "O", "O", "O", "Ti", "Ti", "Ti", "Ti", "Pb", "Pb", "Pb", "Pb"], "cell": [[5.708, 0.0, 0.0], [0.0, 5.708, 0.0], [0.0, 0.0, 7.749282]], "positions": [[1.2843, 1.5697, -0.193724], [4.1383, 1.2843, 0.193724], [1.5697, 4.4237, -0.193724], [4.4237, 4.1383, 0.193724], [0.285411, 0.0, 1.93732], [2.568589, 2.854, 1.93732], [1.2843, 1.5697, 4.068365], [4.1383, 1.2843, 3.680917], [1.5697, 4.4237, 4.068365], [4.4237, 4.1383, 3.680917], [-0.285411, 0.0, 5.811961], [3.139411, 2.854, 5.811961], [0.0, 0.0, 0.0], [2.854, 2.854, 0.0], [0.0, 0.0, 3.874641], [2.854, 2.854, 3.874641], [2.854, 0.0, 1.93732], [0.0, 2.854, 1.93732], [2.854, 0.0, 5.811961], [0.0, 2.854, 5.811961]]}, "structure_after_relaxing_A": {"symbols": ["O", "O", "O", "O", "O", "O", "O", "O", "O", "O", "O", "O", "Ti", "Ti", "Ti", "Ti", "Pb", "Pb", "Pb", "Pb"], "cell": [[5.708, 0.0, 0.0], [0.0, 5.708, 0.0], [0.0, 0.0, 7.706735]], "positions": [[1.42673, 1.427268, 7.57139], [4.28073, 1.426732, 0.135345], [1.42727, 4.281268, 7.57139], [4.28127, 4.280732, 0.135345], [0.167413, -7e-06, 1.926684], [2.686587, 2.853993, 1.926684], [1.42673, 1.427268, 3.988713], [4.28073, 1.426732, 3.718022], [1.42727, 4.281268, 3.988713], [4.28127, 4.280732, 3.718022], [5.540587, 7e-06, 5.780051], [3.021413, 2.854007, 5.780051], [0.0, 0.0, 0.0], [2.854, 2.854, 0.0], [0.0, 0.0, 3.853368], [2.854, 2.854, 3.853368], [2.895014, -2.8e-05, 1.926684], [-0.041014, 2.853972, 1.926684], [2.812986, 2.8e-05, 5.780051], [0.041014, 2.854028, 5.780051]]}}, {"material": "KTa₀.₂₅Nb₀.₇₅O₃", "is_an_ordered_model_of_an_alloy": true, "strains_along_the_cell_vectors_in_the_plane_percent": [1.04, 1.04], "principal_strains_in_the_plane_percent": [1.04, 1.04], "strain_along_the_growth_percent": -0.37, "mean_bonds_A": {"Ta–O": 2.006, "Nb–O": 2.009}, "mean_B_O_B_angles_degrees": {"in the plane": 180.0, "across the plane": 180.0}, "electronic_permittivity_r2scan": 5.57, "share_of_exact_exchange": 0.18, "orbitals_of_the_edges_r2scan": {"valence": {"O 2p": 1.0}, "conduction": {"Ta 5d": 0.016, "Nb 4d": 0.983}}, "gap_eV": {"r²SCAN": 1.928, "HSE06": 2.809, "dielectric-dependent hybrid": 2.966, "that hybrid with spin–orbit coupling": 2.945}, "structure_before_relaxing_A": {"symbols": ["O", "O", "O", "O", "O", "O", "O", "O", "O", "O", "O", "O", "Ta", "Nb", "Nb", "Nb", "K", "K", "K", "K"], "cell": [[5.708, 0.0, 0.0], [0.0, 5.708, 0.0], [0.0, 0.0, 7.939351]], "positions": [[1.2843, 1.5697, -0.198481], [4.1383, 1.2843, 0.198481], [1.5697, 4.4237, -0.198481], [4.4237, 4.1383, 0.198481], [0.285404, 0.0, 1.984838], [2.568596, 2.854, 1.984838], [1.2843, 1.5697, 4.168156], [4.1383, 1.2843, 3.771194], [1.5697, 4.4237, 4.168156], [4.4237, 4.1383, 3.771194], [-0.285404, 0.0, 5.954513], [3.139404, 2.854, 5.954513], [0.0, 0.0, 0.0], [2.854, 2.854, 0.0], [0.0, 0.0, 3.969675], [2.854, 2.854, 3.969675], [2.854, 0.0, 1.984838], [0.0, 2.854, 1.984838], [2.854, 0.0, 5.954513], [0.0, 2.854, 5.954513]]}, "structure_after_relaxing_A": {"symbols": ["O", "O", "O", "O", "O", "O", "O", "O", "O", "O", "O", "O", "Ta", "Nb", "Nb", "Nb", "K", "K", "K", "K"], "cell": [[5.708, 0.0, 0.0], [0.0, 5.708, 0.0], [1.6e-05, -2.4e-05, 7.959328]], "positions": [[1.424886, 1.424833, 7.959283], [4.283187, 1.424853, 3.7e-05], [1.424829, 4.283124, 7.959291], [4.28313, 4.283143, 4.5e-05], [7.4e-05, 1.5e-05, 1.989374], [2.853935, 2.853996, 1.988598], [1.427341, 1.427294, 3.979702], [4.280713, 1.427274, 3.979636], [1.427303, 4.280702, 3.979692], [4.280675, 4.280682, 3.979626], [5.707942, -3.8e-05, 5.969955], [2.854081, 2.853981, 5.97073], [-0.0, -0.0, 0.0], [2.854, 2.854, 0.0], [8e-06, -1.2e-05, 3.979664], [2.854008, 2.853988, 3.979664], [2.853917, -9e-05, 1.992998], [9.4e-05, 2.85391, 1.992944], [2.854099, 6.7e-05, 5.96633], [-7.8e-05, 2.854067, 5.966384]]}}], "superlattice": {"thicknesses_A": {"KTa₀.₂₅Nb₀.₇₅O₃": 21.9, "PbTiO₃": 25.0}, "atoms_held": [1, 3, 6, 8, 11, 14, 17, 20, 23, 26, 29, 31, 34, 36, 39, 42, 45, 48, 51, 53, 56, 59, 63, 66, 70, 73, 76, 79, 82, 85, 89, 92, 95, 98, 102, 105, 108, 111, 115, 118], "structure_before_relaxing_A": {"symbols": ["O", "O", "O", "O", "O", "O", "O", "O", "O", "O", "O", "O", "O", "O", "O", "O", "O", "O", "O", "O", "O", "O", "O", "O", "O", "O", "O", "O", "O", "O", "O", "O", "O", "Ta", "Ta", "Ta", "Nb", "Nb", "Nb", "Nb", "Nb", "Nb", "Nb", "Nb", "K", "K", "K", "K", "K", "K", "K", "K", "K", "K", "K", "O", "O", "O", "O", "O", "O", "O", "O", "O", "O", "O", "O", "O", "O", "O", "O", "O", "O", "O", "O", "O", "O", "O", "O", "O", "O", "O", "O", "O", "O", "O", "O", "O", "O", "O", "O", "O", "O", "O", "Ti", "Ti", "Ti", "Ti", "Ti", "Ti", "Ti", "Ti", "Ti", "Ti", "Ti", "Ti", "Ti", "Pb", "Pb", "Pb", "Pb", "Pb", "Pb", "Pb", "Pb", "Pb", "Pb", "Pb", "Pb", "Pb"], "cell": [[5.708, 0.0, 0.0], [0.0, 5.708, 0.0], [4.4e-05, -6.6e-05, 46.935041]], "positions": [[1.424914, 1.424791, 46.934996], [1.424886, 1.424833, 7.959283], [1.424902, 1.424809, 15.918611], [4.283203, 1.424829, 7.959365], [4.283219, 1.424805, 15.918693], [1.424857, 4.283082, 46.935004], [1.424829, 4.283124, 7.959291], [1.424845, 4.2831, 15.918619], [4.283146, 4.283119, 7.959373], [4.283162, 4.283095, 15.918701], [7.4e-05, 1.5e-05, 1.989374], [9e-05, -9e-06, 9.948702], [0.000106, 5.707967, 17.90803], [2.853935, 2.853996, 1.988598], [2.853951, 2.853972, 9.947926], [2.853967, 2.853948, 17.907254], [1.427341, 1.427294, 3.979702], [1.427357, 1.42727, 11.93903], [1.427373, 1.427246, 19.898358], [4.280713, 1.427274, 3.979636], [4.280729, 1.42725, 11.938964], [4.280745, 1.427226, 19.898292], [1.427303, 4.280702, 3.979692], [1.427319, 4.280678, 11.93902], [1.427335, 4.280654, 19.898348], [4.280675, 4.280682, 3.979626], [4.280691, 4.280658, 11.938954], [4.280707, 4.280634, 19.898282], [5.707942, 5.707962, 5.969955], [5.707958, 5.707938, 13.929283], [2.854081, 2.853981, 5.97073], [2.854097, 2.853957, 13.930058], [2.854113, 2.853933, 21.889386], [0.0, -0.0, -0.0], [1.6e-05, 5.707976, 7.959328], [3.2e-05, 5.707952, 15.918656], [2.854016, 2.853976, 7.959328], [2.854032, 2.853952, 15.918656], [8e-06, 5.707988, 3.979664], [2.4e-05, 5.707964, 11.938992], [4e-05, 5.70794, 19.89832], [2.854008, 2.853988, 3.979664], [2.854024, 2.853964, 11.938992], [2.85404, 2.85394, 19.89832], [2.853917, 5.70791, 1.992998], [2.853933, 5.707886, 9.952326], [2.853949, 5.707862, 17.911654], [9.4e-05, 2.85391, 1.992944], [0.00011, 2.853886, 9.952272], [0.000126, 2.853862, 17.9116], [2.854099, 6.7e-05, 5.96633], [2.854115, 4.3e-05, 13.925658], [5.707922, 2.854067, 5.966384], [5.707938, 2.854043, 13.925712], [5.707954, 2.854019, 21.88504], [1.426774, 1.427202, 23.679491], [1.426774, 1.427202, 31.386226], [1.426774, 1.427202, 39.092961], [4.280774, 1.426666, 23.950181], [4.280774, 1.426666, 31.656916], [4.280774, 1.426666, 39.363651], [4.28073, 1.426732, 0.135345], [1.427314, 4.281202, 23.679491], [1.427314, 4.281202, 31.386226], [1.427314, 4.281202, 39.092961], [4.281314, 4.280666, 23.950181], [4.281314, 4.280666, 31.656916], [4.281314, 4.280666, 39.363651], [4.28127, 4.280732, 0.135345], [0.167457, 5.707927, 25.74152], [0.167457, 5.707927, 33.448255], [0.167457, 5.707927, 41.15499], [2.686631, 2.853927, 25.74152], [2.686631, 2.853927, 33.448255], [2.686631, 2.853927, 41.15499], [1.426774, 1.427202, 27.803549], [1.426774, 1.427202, 35.510284], [1.426774, 1.427202, 43.217019], [4.280774, 1.426666, 27.532858], [4.280774, 1.426666, 35.239593], [4.280774, 1.426666, 42.946328], [1.427314, 4.281202, 27.803549], [1.427314, 4.281202, 35.510284], [1.427314, 4.281202, 43.217019], [4.281314, 4.280666, 27.532858], [4.281314, 4.280666, 35.239593], [4.281314, 4.280666, 42.946328], [5.540631, 5.707941, 21.888152], [5.540631, 5.707941, 29.594887], [5.540631, 5.707941, 37.301622], [5.540631, -5.9e-05, 45.008357], [3.021457, 2.853941, 29.594887], [3.021457, 2.853941, 37.301622], [3.021457, 2.853941, 45.008357], [4.4e-05, 5.707934, 23.814836], [4.4e-05, 5.707934, 31.521571], [4.4e-05, 5.707934, 39.228306], [2.854044, 2.853934, 23.814836], [2.854044, 2.853934, 31.521571], [2.854044, 2.853934, 39.228306], [2.854, 2.854, -0.0], [4.4e-05, 5.707934, 27.668204], [4.4e-05, 5.707934, 35.374939], [4.4e-05, 5.707934, 43.081674], [2.854044, 2.853934, 27.668204], [2.854044, 2.853934, 35.374939], [2.854044, 2.853934, 43.081674], [2.895058, 5.707906, 25.74152], [2.895058, 5.707906, 33.448255], [2.895058, 5.707906, 41.15499], [5.66703, 2.853906, 25.74152], [5.66703, 2.853906, 33.448255], [5.66703, 2.853906, 41.15499], [2.81303, 5.707962, 21.888152], [2.81303, -3.8e-05, 29.594887], [2.81303, -3.8e-05, 37.301622], [2.81303, -3.8e-05, 45.008357], [0.041058, 2.853962, 29.594887], [0.041058, 2.853962, 37.301622], [0.041058, 2.853962, 45.008357]]}, "structure_after_relaxing_A": {"symbols": ["O", "O", "O", "O", "O", "O", "O", "O", "O", "O", "O", "O", "O", "O", "O", "O", "O", "O", "O", "O", "O", "O", "O", "O", "O", "O", "O", "O", "O", "O", "O", "O", "O", "Ta", "Ta", "Ta", "Nb", "Nb", "Nb", "Nb", "Nb", "Nb", "Nb", "Nb", "K", "K", "K", "K", "K", "K", "K", "K", "K", "K", "K", "O", "O", "O", "O", "O", "O", "O", "O", "O", "O", "O", "O", "O", "O", "O", "O", "O", "O", "O", "O", "O", "O", "O", "O", "O", "O", "O", "O", "O", "O", "O", "O", "O", "O", "O", "O", "O", "O", "O", "Ti", "Ti", "Ti", "Ti", "Ti", "Ti", "Ti", "Ti", "Ti", "Ti", "Ti", "Ti", "Ti", "Pb", "Pb", "Pb", "Pb", "Pb", "Pb", "Pb", "Pb", "Pb", "Pb", "Pb", "Pb", "Pb"], "cell": [[5.708, 0.0, 0.0], [0.0, 5.708, 0.0], [4.4e-05, -6.6e-05, 46.935041]], "positions": [[1.369432, 1.423247, 46.928419], [1.424886, 1.424833, 7.959283], [1.457611, 1.431918, 15.912313], [4.283203, 1.424829, 7.959365], [4.316203, 1.418114, 15.915483], [1.369375, 4.284626, 46.928427], [1.424829, 4.283124, 7.959291], [1.457554, 4.275991, 15.912321], [4.283146, 4.283119, 7.959373], [4.316146, 4.289786, 15.915491], [-0.001175, 1.5e-05, 2.016458], [9e-05, -9e-06, 9.948702], [0.0136, 5.707967, 17.895622], [2.871132, 2.853996, 2.007075], [2.853951, 2.853972, 9.947926], [2.855644, 2.853948, 17.895602], [1.459355, 1.436747, 3.990794], [1.427357, 1.42727, 11.93903], [1.410701, 1.413849, 19.886846], [4.318339, 1.412573, 3.999721], [4.280729, 1.42725, 11.938964], [4.258071, 1.428462, 19.880435], [1.459317, 4.271249, 3.990784], [1.427319, 4.280678, 11.93902], [1.410663, 4.294051, 19.886836], [4.318301, 4.295383, 3.999711], [4.280691, 4.280658, 11.938954], [4.258033, 4.279398, 19.880425], [5.72981, 5.707962, 5.980576], [5.707958, 5.707938, 13.929283], [2.87147, 2.853981, 5.979746], [2.854097, 2.853957, 13.930058], [2.86588, 2.853933, 21.842716], [0.113221, -0.0, 0.080696], [1.6e-05, 5.707976, 7.959328], [-0.11262, 5.707952, 15.911768], [2.854016, 2.853976, 7.959328], [2.735807, 2.853952, 15.915566], [-0.153028, 5.707988, 4.020396], [2.4e-05, 5.707964, 11.938992], [0.13005, 5.70794, 19.881163], [2.700636, 2.853988, 3.967499], [2.854024, 2.853964, 11.938992], [2.998921, 2.85394, 19.888816], [2.845915, 5.70791, 2.005537], [2.853933, 5.707886, 9.952326], [2.861951, 5.707862, 17.89536], [-0.003485, 2.85391, 2.008099], [0.00011, 2.853886, 9.952272], [0.008268, 2.853862, 17.894826], [2.815394, 6.7e-05, 5.989884], [2.854115, 4.3e-05, 13.925658], [5.673383, 2.854067, 5.990285], [5.707938, 2.854043, 13.925712], [5.705133, 2.854019, 21.896204], [1.538321, 1.408032, 23.783877], [1.426774, 1.427202, 31.386226], [1.344112, 1.419657, 39.137709], [4.32893, 1.398013, 23.827306], [4.280774, 1.426666, 31.656916], [4.206903, 1.428517, 39.306789], [4.226467, 1.427408, 0.012192], [1.538861, 4.300372, 23.783877], [1.427314, 4.281202, 31.386226], [1.344652, 4.288747, 39.137709], [4.32947, 4.309319, 23.827306], [4.281314, 4.280666, 31.656916], [4.207443, 4.278815, 39.306789], [4.227007, 4.280056, 0.012192], [0.1629, 5.707927, 25.730866], [0.167457, 5.707927, 33.448255], [-0.081447, 5.707927, 41.158808], [2.945756, 2.853927, 25.738957], [2.686631, 2.853927, 33.448255], [2.67143, 2.853927, 41.168458], [1.51134, 1.431294, 27.731204], [1.426774, 1.427202, 35.510284], [1.33057, 1.429797, 43.118628], [4.370118, 1.436806, 27.612381], [4.280774, 1.426666, 35.239593], [4.186422, 1.41907, 43.064673], [1.51188, 4.27711, 27.731204], [1.427314, 4.281202, 35.510284], [1.33111, 4.278607, 43.118628], [4.370658, 4.270526, 27.612381], [4.281314, 4.280666, 35.239593], [4.186962, 4.288261, 43.064673], [5.759815, 5.707941, 21.852579], [5.688077, 5.707941, 29.592455], [5.540631, 5.707941, 37.301622], [5.552775, -5.9e-05, 45.014753], [3.05329, 2.853941, 29.595753], [3.021457, 2.853941, 37.301622], [2.748389, 2.853941, 45.028941], [-0.192802, 5.707934, 23.805845], [4.4e-05, 5.707934, 31.521571], [0.138285, 5.707934, 39.210157], [2.691965, 2.853934, 23.801338], [2.854044, 2.853934, 31.521571], [3.037524, 2.853934, 39.241661], [3.036292, 2.854, 0.085131], [-0.197175, 5.707934, 27.657982], [4.4e-05, 5.707934, 35.374939], [0.180821, 5.707934, 43.075504], [2.68531, 2.853934, 27.677076], [2.854044, 2.853934, 35.374939], [3.038931, 2.853934, 43.107934], [2.551593, 5.707906, 25.747984], [2.895058, 5.707906, 33.448255], [3.163704, 5.707906, 41.16032], [5.381678, 2.853906, 25.721427], [5.66703, 2.853906, 33.448255], [6.00649, 2.853906, 41.166123], [2.720914, 5.707962, 22.056941], [2.604186, -3.8e-05, 29.617028], [2.81303, -3.8e-05, 37.301622], [3.114254, -3.8e-05, 45.009161], [-0.174194, 2.853962, 29.586523], [0.041058, 2.853962, 37.301622], [0.325999, 2.853962, 45.027074]]}}, "run_times": ["r²SCAN relaxation of a strained layer in the DFT code, 4 runs (20 atoms): 26 to 63 s each on 16 vCPUs (AMD EPYC, Intel Xeon).", "r²SCAN bands and permittivity of a strained layer in the DFT code, 2 runs (20 atoms): 70 to 166 s each on 16 vCPUs (AMD EPYC, Intel Xeon).", "r²SCAN, HSE06, dielectric-dependent hybrid and spin–orbit levels of a strained layer in the DFT code, 2 runs (20 atoms): 97 to 245 s each on 16 vCPUs (AMD EPYC, Intel Xeon).", "r²SCAN relaxation of the superlattice (120 atoms): 537 s on 16 vCPUs (Intel Xeon)."]}